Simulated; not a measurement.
{"formula": "Hf4NbIr3", "space_group": "I4/mmm", "property": "relaxed structure and formation energy", "method": {"name": "r²SCAN", "program": "dft", "known_error": "On alloys and other crystals with few anions or none in our tests, it missed measured formation enthalpies by 0.05 eV per atom and volumes by 1.5% on average. Its competing phases and elements may have used any of our builds. Put on one zero, their energies agreed within 0.13 meV per atom in nine of ten, but about one magnetic run in fifty ended in another state."}, "notes": ["A learned potential took the relaxation's first steps, and DFT finished it. No distortion of lower symmetry was looked for, except any that an order of spins or orbitals brings, so the crystal may be unstable against one.", "The values with spin–orbit coupling rest on a further run, with no atom moved. All the others leave it out.", "The hull is built from a list of measured and predicted phases of these elements, in the same method. Most of those were relaxed by a learned potential and then loosely by DFT, which in a few left the potential's cell as it was.", "In our tests the cohesive energies of 22 transition metals missed by 0.4 eV per atom on average, and a compound carries its elements' errors in proportion.", "The states at the Fermi level are averaged over about 0.1 eV.", "A label such as Ir1 counts that element's sites, in the structure's order.", "The formation energy is relative to hcp Hf, bcc Nb and fcc Ir.", "Our list of phases has no other structure of this formula, so none was compared."], "values": {"formation_energy_eV_per_atom": -0.799, "energy_above_hull_meV_per_atom": 40, "cohesive_energy_eV_per_atom": 7.46, "band_gap_eV": 0.0, "states_at_fermi_level_per_eV_per_atom": 0.42, "unenhanced_sommerfeld_coefficient_mJ_per_K2_per_mol_of_atoms": 0.98, "density_g_per_cm3": 16.27, "volume_Å3_per_atom": 17.65, "magnetic_order": "none", "formation_energy_with_spin_orbit_eV_per_atom": -0.805, "band_gap_with_spin_orbit_eV": 0.0, "states_at_fermi_level_with_spin_orbit_per_eV_per_atom": 0.41, "dimensions_of_bonding": 3, "is_polar": false, "nearest_neighbours_Å": {"Hf–Ir": 2.82, "Hf–Nb": 2.84}, "neighbours": {"Hf": "6 Ir (2 at 2.82, 2 at 2.84 and 2 at 2.86 Å), 2 Nb at 2.84 Å and 6 Hf (1 at 3.23, 1 at 3.25 and 4 at 3.30 Å)", "Nb": "8 Hf at 2.84 Å and 6 Ir (2 at 3.27 and 4 at 3.30 Å)", "Ir1": "8 Hf at 2.84 Å, 2 Ir at 3.21 Å and 4 Nb at 3.30 Å", "Ir2": "8 Hf (4 at 2.82 and 4 at 2.86 Å), 5 Ir (1 at 3.21 and 4 at 3.30 Å) and 1 Nb at 3.27 Å"}, "lowest_mixture_of_other_formulas": [{"formula": "Hf2Ir", "space_group": "Pnma", "share_of_atoms": 0.5, "formation_energy_eV_per_atom": -0.812, "structure_is_from": "OQMD"}, {"formula": "HfIr", "space_group": "Cmcm", "share_of_atoms": 0.333, "formation_energy_eV_per_atom": -1.053, "structure_is_by_analogy": true}, {"formula": "Nb3Ir", "space_group": "Pm-3n", "share_of_atoms": 0.167, "formation_energy_eV_per_atom": -0.487, "structure_is_from": "the Materials Project"}], "energy_above_that_mixture_meV_per_atom": 40}, "structure": {"cell": {"a": 4.668, "c": 12.96}, "sites": [["Hf", "8g", 0, 0.5, 0.1253], ["Nb", "2a", 0, 0, 0], ["Ir", "2b", 0, 0, 0.5], ["Ir", "4e", 0, 0, 0.2522]], "relaxed_in": "r²SCAN", "before_relaxation": {"source": "a calculated one from the Alexandria database", "space_group": "I4/mmm", "cell": {"a": 4.691, "c": 12.992}, "sites": [["Hf", "8g", 0, 0.5, 0.1255], ["Nb", "2a", 0, 0, 0], ["Ir", "2b", 0, 0, 0.5], ["Ir", "4e", 0, 0, 0.2521]]}}, "notes_on_the_results": {"notes": ["No lower state came from starting with parallel or opposed spins. The first, coarse run had moments, which died in the relaxation."]}, "run_times": {"relaxation_and_ground_state": ["The learned potential PET-MAD, first guess at the structure, which DFT may not use (8 atoms): 34 s on 4 vCPUs (AMD EPYC).", "r²SCAN single point, 9 runs: from 7 s (8 atoms, 288 k-points, light settings) to 30 s (16 atoms, 128 k-points, spin-polarised, light settings) on 4 vCPUs (AMD EPYC), summing to 2.3 min.", "r²SCAN single point, 2 runs (16 atoms, spin-polarised, light settings): 20 s (128 k-points) and 21 s (144 k-points) on 16 vCPUs (AMD EPYC).", "r²SCAN relaxation, 2 runs (8 atoms, 256 k-points, spin-polarised, 5 steps): 13 to 14 s each on 16 vCPUs (AMD EPYC).", "r²SCAN single point with band energies (8 atoms, 288 k-points, bands at 153 k-points): 22 s on 4 vCPUs (AMD EPYC).", "r²SCAN single point with density of states (8 atoms, 147 k-points, 1,176-point k-mesh for the density of states): 12 s on 4 vCPUs (AMD EPYC).", "r²SCAN+SOC single point with density of states (8 atoms, 147 k-points, 1,176-point k-mesh for the density of states): 21 s on 16 vCPUs (AMD EPYC).", "Together these used 37 vCPU-minutes."]}}